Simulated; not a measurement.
{"formula": "La4IrPd2", "space_group": "C2/m", "property": "Mössbauer parameters", "of": {"nucleus": "193Ir"}, "method": {"name": "r²SCAN", "program": "dft", "known_error": "These runs use's own PAW data, which differ from the ground state's."}, "notes": ["Spin–orbit coupling is left out, which can move the gradients at and beside Ir. In our tests it moved some heavy elements' by next to nothing, and Bi's in Bi₂Se₃ by over half."], "values": {"sites": {"Ir": {"isomer_shift_mm_per_s": 3.7, "quadrupole_splitting_mm_per_s": -1.84, "Vzz_1e21_V_per_m2": -11.7, "asymmetry": 0.35, "Vzz_axis": "at 90° to its shortest bond (to La)"}}}, "structure": {"cell": {"a": 14.804, "b": 4.494, "c": 6.284, "beta": 105.85}, "sites": [["La", "4i", 0.1524, 0, 0.8008], ["La", "4i", 0.4098, 0, 0.7263], ["Ir", "2a", 0, 0, 0], ["Pd", "4i", 0.2334, 0, 0.3219]], "relaxed_in": "r²SCAN", "starting_structure": "a calculated one from the Alexandria database"}, "ground_state": {"method": "r²SCAN", "program": "dft", "energy_above_hull_meV_per_atom": 57, "magnetic_order": "none"}, "notes_on_the_results": {"notes": ["The parameters are for atoms at rest. Velocities are for the γ ray of 73 keV. The splitting has the sign of eQVzz, for the ground level's tabulated quadrupole moment Q of +751 mb (Stone, IAEA, INDC(NDS)-0833, 2021).", "By Löwdin's projections in the DFT code, Ir's d orbitals hold 8.10 electrons, and dxy + dx²−y² − (dxz + dyz)/2 − dz² is −0.05, with z along the axis of Vzz. These counts move charge from anions to cations, so they compare only between sites with like neighbours, and to about 0.03 electron. A positive imbalance makes Vzz more positive, but uneven p orbitals, which aren't counted, often outweigh it.", "The isomer shift is against Ir metal, from the density at the nucleus by a straight line that is fitted to the measured shifts of 7 sites. So few sites make the known error itself unsure, and five of them are complex ions, which we calculated in salts of our own choice."]}, "run_times": {"this_property": ["r²SCAN single point with electric field gradients (7 atoms, 2,080 k-points): 40 s on 16 vCPUs (Intel Xeon).", "r²SCAN single point with electric field gradients on a coarser k-mesh as a check (7 atoms, 960 k-points): 1.8 min on 4 vCPUs (Intel Xeon).", "r²SCAN single point (7 atoms, 450 k-points): 17 s on 16 vCPUs (AMD EPYC).", "Together these used 22 vCPU-minutes."]}}